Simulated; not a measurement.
{"formula": "Sr2Ti6O13", "space_group": "C2/m", "property": "electric field gradients and quadrupole couplings", "method": {"name": "r²SCAN+U (U = 1.4 eV on Ti)", "program": "dft", "known_error": "In our tests on 74 crystals, none a known magnet or with a U, 83 quadrupole couplings lay typically 10% from the measured ones, but small ones can be far off, and in four salts with nearly degenerate d orbitals Fe's Mössbauer splittings were mostly 1.6 to 3 times too large."}, "notes": ["The gradients are for atoms at rest. Vzz is the tensor's principal value of largest size. A coupling is the size of eQVzz/h, for the isotope's tabulated quadrupole moment Q (Stone, IAEA, INDC(NDS)-0833, 2021). A site's number counts its element's sites in the structure's order.", "The gradients are those of the magnetic state, whose order, uneven filling of the orbitals or slight distortion can give a site a gradient or an asymmetry that the structure's symmetry forbids. Where it makes a site's atoms differ, the largest is given. An NQR line leaves out the hyperfine field of that order, which would split it.", "The remaining notes are on the crystal's structure and ground state.", "r²SCAN+U can choose the wrong magnetic order, or give one to a crystal that really has none.", "A U can give moments to a compound with one d electron that really has none, as it does the metal SrVO₃, and VO₂, whose ions really pair."], "caution": "Some of these results are doubtful; see the notes after them.", "structure": {"cell": {"a": 14.824, "b": 3.894, "c": 9.111, "beta": 98.34}, "sites": [["Sr", "4i", 0.4514, 0, 0.2213], ["Ti", "4i", 0.1209, 0, 0.0982], ["Ti", "4i", 0.1644, 0, 0.4435], ["Ti", "4i", 0.2446, 0, 0.7745], ["O", "2a", 0, 0, 0], ["O", "4i", 0.0647, 0, 0.2996], ["O", "4i", 0.1249, 0, 0.6205], ["O", "4i", 0.1656, 0, 0.9153], ["O", "4i", 0.2362, 0, 0.2494], ["O", "4i", 0.3006, 0, 0.5692], ["O", "4i", 0.376, 0, 0.8862]], "relaxed_in": "r²SCAN+U (U = 1.4 eV on Ti)", "starting_structure": "a measured one from the Crystallography Open Database"}, "values": {"sites": {"Sr": {"Vzz_1e21_V_per_m2": 5.78, "asymmetry": 0.87, "isotope": "87Sr", "quadrupole_coupling_size_MHz": 42.6, "highest_NQR_line_MHz": 6.64}, "Ti1": {"Vzz_1e21_V_per_m2": 2.55, "asymmetry": 0.03, "Vzz_axis": "towards a neighbouring O", "isotope": "49Ti", "quadrupole_coupling_size_MHz": 15.2, "highest_NQR_line_MHz": 3.26}, "Ti2": {"Vzz_1e21_V_per_m2": -5.52, "asymmetry": 0.27, "Vzz_axis": "at 34° to its shortest bond (to O)", "isotope": "49Ti", "quadrupole_coupling_size_MHz": 33.0, "highest_NQR_line_MHz": 7.01}, "Ti3": {"Vzz_1e21_V_per_m2": -4.25, "asymmetry": 0.8, "Vzz_axis": "along b (towards a neighbouring O)", "isotope": "49Ti", "quadrupole_coupling_size_MHz": 25.4, "highest_NQR_line_MHz": 5.07}, "O1": {"Vzz_1e21_V_per_m2": 1.69, "asymmetry": 0.51, "isotope": "17O", "quadrupole_coupling_size_MHz": 1.05, "highest_NQR_line_MHz": 0.3}, "O2": {"Vzz_1e21_V_per_m2": 0.64, "asymmetry": 0.96, "isotope": "17O", "quadrupole_coupling_size_MHz": 0.395, "highest_NQR_line_MHz": 0.105}, "O3": {"Vzz_1e21_V_per_m2": -1.12, "asymmetry": 0.15, "isotope": "17O", "quadrupole_coupling_size_MHz": 0.69, "highest_NQR_line_MHz": 0.206}, "O4": {"Vzz_1e21_V_per_m2": 1.0, "asymmetry": 0.64, "isotope": "17O", "quadrupole_coupling_size_MHz": 0.62, "highest_NQR_line_MHz": 0.174}, "O5": {"Vzz_1e21_V_per_m2": -0.97, "asymmetry": 0.6, "isotope": "17O", "quadrupole_coupling_size_MHz": 0.599, "highest_NQR_line_MHz": 0.169}, "O6": {"Vzz_1e21_V_per_m2": 2.46, "asymmetry": 0.45, "isotope": "17O", "quadrupole_coupling_size_MHz": 1.53, "highest_NQR_line_MHz": 0.442}, "O7": {"Vzz_1e21_V_per_m2": -1.86, "asymmetry": 0.3, "isotope": "17O", "quadrupole_coupling_size_MHz": 1.15, "highest_NQR_line_MHz": 0.339}}}, "ground_state": {"method": "r²SCAN+U", "program": "dft", "energy_above_hull_meV_per_atom": 14, "magnetic_order": "antiferromagnetic"}, "notes_on_the_results": {"notes": ["Where the asymmetry is near 1, Vzz's sign and axis say little."]}, "run_times": {"this_property": ["r²SCAN+U single point with electric field gradients (42 atoms, 80 k-points, spin-polarised): 47 s on 16 vCPUs (AMD EPYC)."]}}